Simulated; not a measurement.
{"formula": "C2H10Ce2F10N2", "space_group": "C2/c", "property": "vacancy", "of": {"defect": "C vacancy", "charge": 0}, "method": {"name": "r²SCAN+rVV10 supercell, relaxed in a fixed cell", "program": "dft", "known_error": "In 25 pure metals the vacancy's energy was 0.3 eV from the measured one on average and up to 1.1 eV off, and five vacancies other than O's in compounds with a gap were 0.2 to 1.1 eV too low; no alloy or metallic compound was checked, and of magnetic compounds only two oxides, whose O vacancies were 0.3 and 0.9 eV too high."}, "notes": ["It is in a supercell of 104 atoms that repeats every 8.6 Å.", "Without a U, a semilocal functional misjudges the 4f shell of Ce. So a vacancy that changes the number of 4f electrons may be 1 eV or more off, and in an oxide one that adds to them is probably too cheap.", "Only the neutral defect was calculated, though in a crystal with a gap a charged one may cost less.", "The remaining notes are on the crystal's structure and ground state.", "The gap in r²SCAN+rVV10 is typically 20 to 30% too narrow, by our tests."], "structure": {"cell": {"a": 15.71, "b": 7.046, "c": 8.674, "beta": 90.84}, "sites": [["N", "8f", 0.0449, 0.2456, 0.4878], ["H", "8f", -0.001, 0.3086, 0.4173], ["H", "8f", 0.0437, 0.1109, 0.8726], ["H", "8f", 0.0626, 0.0159, 0.6363], ["H", "8f", 0.0632, 0.3439, 0.5695], ["H", "8f", 0.0978, 0.2152, 0.4234], ["Ce", "8f", 0.2202, 0.4076, 0.1707], ["C", "8f", 0.012, 0.0715, 0.5615], ["F", "8f", 0.0805, 0.4279, 0.1709], ["F", "8f", 0.1692, 0.1138, 0.2924], ["F", "8f", 0.1752, 0.1798, 0.9997], ["F", "8f", 0.1795, 0.2729, 0.7068], ["F", "8f", 0.1975, 0.4515, 0.4299]], "relaxed_in": "r²SCAN+rVV10", "starting_structure": "a measured one from the Crystallography Open Database"}, "values": {"formation_energy_with_its_atom_put_in_its_element_eV": -0.11, "element_as": "graphite (space group P6_3/mmc)", "change_of_net_moment_muB": 0.0}, "ground_state": {"method": "r²SCAN+rVV10", "program": "dft", "energy_above_hull_meV_per_atom": 97, "magnetic_order": "none"}, "notes_on_the_results": {"notes": ["Since its energy is below zero, the perfect crystal would give up some C to the element. With no atom moved, it would take 9.91 eV in a run without spin, and perhaps far less with spin.", "Relaxing moves the nearest atoms: 2 H by 0.19 to 0.82 Å outwards. That counts only the distance from the site, and the whole move is up to 2.11 Å. The distances that shorten by 0.4 Å or more, to under 3.6 Å, are 1 H–N from 2.09 to 1.02 Å, 1 C–H from 2.15 to 1.09 Å, 1 Ce–H from 4.17 to 3.31 Å, 1 Ce–H from 4.30 to 3.50 Å, 1 H–N from 2.71 to 2.11 Å, 2 F–H from 2.60 to 1.89 Å and 42 more, which may include new bonds. Further out, 4 H and 1 C move by 0.8 to 1.5 Å.", "The crystal's gap in r²SCAN+rVV10 is 2.64 eV, and the vacancy leaves no level deep in it, and no free electrons or holes. Its filled levels lie in the valence band or near it, so any electrons that it frees lie that low, which doesn't rule out a deep donor.", "A learned potential (PET-OMat) gave DFT its first guess. It also pushed the atoms around this vacancy to look for other minima, and the lowest that it reached in that way led DFT to the form that counts. Such a search can miss a still lower one. From the undistorted crystal, DFT reached the same energy."]}, "run_times": {"this_property": ["The learned potential PET-OMat, relaxations of a supercell with a vacancy (103 atoms, 1 defect position): 4.5 min on 16 vCPUs (AMD EPYC).", "r²SCAN+rVV10 relaxation in a fixed cell, 3 runs (8 k-points): from 33 s (104 atoms, 8 steps) to 91 s (103 atoms, 19 steps) on 16 vCPUs, summing to 2.7 min.", "r²SCAN+rVV10 single point, 8 runs: from 8 s (52 atoms, 16 k-points) to 50 s (103 atoms, 8 k-points, spin-polarised) on 16 vCPUs (AMD EPYC), summing to 3.9 min.", "Together these used 3.0 vCPU-hours.", "Its runs, timed or not, include those on the perfect crystal, but not any shared ones behind its element's energy."]}}